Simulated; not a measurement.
{"formula": "Cm2PoO2", "space_group": "I4/mmm", "property": "altermagnetism and spin splitting", "method": {"name": "r²SCAN", "program": "dft", "known_error": "Its classing of a given order agreed with a second analysis for all 137 antiferromagnets in our tests, so it is as sure as the calculated order and structure."}, "notes": ["In the calculated order, spins are opposed in all of the Cm–Cm pairs at 3.67 Å and in none at 4.04 Å. The real crystal's pattern can be another.", "The values leave out spin–orbit coupling.", "The remaining notes are on the crystal's structure and ground state.", "Rough estimates, from structures that learned potentials relaxed, put some other structures of this formula higher, and DFT didn't calculate them.", "Nearly all the compounds of Cm and Po from which the hull is built are copies of like elements' compounds, so a missing competing phase is likelier than usual.", "The ground state's two gaps alone don't show whether spin–orbit coupling has inverted the bands.", "Without spin–orbit coupling, the gap in r²SCAN of a compound of Pb, Bi or Po can be far wider than the real one, as it is in PbTe and Bi₂Te₃.", "With spin–orbit coupling a gap in r²SCAN is usually too narrow, unless the bands are inverted, so it needn't be nearer the real one than the gap without.", "r²SCAN can choose the wrong magnetic order, or give one to a crystal that really has none."], "caution": "The crystal's structure or ground state is in some doubt; see the notes after the results.", "structure": {"cell": {"a": 4.045, "c": 12.941}, "sites": [["Cm", "4e", 0, 0, 0.3388], ["Po", "2a", 0, 0, 0], ["O", "4d", 0, 0.5, 0.25]], "relaxed_in": "r²SCAN", "starting_structure": "a guess, made by putting other elements into another crystal's structure, with its cell estimated from like compounds, by learned potentials and a fit to DFT's volumes"}, "values": {"is_altermagnet": false, "largest_spin_moment_within_a_sphere_μB": 6.36}, "ground_state": {"method": "r²SCAN", "program": "dft", "energy_above_hull_meV_per_atom": 0, "magnetic_order": "antiferromagnetic"}, "notes_on_the_results": {"notes": ["It isn't an altermagnet, since a translation takes one spin's atoms to the other's, which makes the two spins' bands the same at every k-point. None of the orders that were searched is one.", "The remaining notes are on the crystal's structure and ground state.", "In rougher runs, whose k-points may differ, another magnetic order lies only 2.8 meV per Cm above the one that is given, and has a gap in r²SCAN that is about 0.4 eV wider."]}}